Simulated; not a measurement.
{"formula": "NbNi2TeSe2", "space_group": "P2_1/m", "property": "Bader charges", "method": {"name": "r²SCAN+rVV10, with Bader's analysis of the density", "program": "our DFT code", "known_error": "In our tests on over 100 crystals, our DFT code's and VASP's mean charges of an element differed by 0.01 e in the median, and by about 0.3 e at most, in perchlorates, where our DFT code's match a calculation with all the electrons."}, "notes": ["Sites are numbered by element in the order of the structure's list, and are given only where an element's atoms differ by 0.05 e or more.", "A Bader charge is not an oxidation state: in a salt it's usually smaller, and in an alloy it also counts how the atoms share the space.", "Our own script averages the atoms' charges, and gives any maximum of the density on a bond between two like atoms of a non-metal or metalloid to those atoms.", "Electrons between the atoms, as in an electride, count as an atom's unless the density has a maximum there.", "The values leave out spin–orbit coupling."], "structure": {"cell": {"a": 7.343, "b": 3.685, "c": 9.777, "beta": 107.32}, "sites": [["Ni", "2e", 0.0419, 0.25, 0.4303], ["Ni", "2e", 0.5867, 0.25, 0.0882], ["Nb", "2e", 0.2144, 0.25, 0.7093], ["Te", "2e", 0.7183, 0.25, 0.5052], ["Se", "2e", 0.5631, 0.25, 0.841], ["Se", "2e", 0.9308, 0.25, 0.171]], "relaxed_in": "r²SCAN+rVV10", "starting_structure": "a calculated one from the Open Quantum Materials Database"}, "values": {"mean_charges_e": {"Ni": 0.01, "Nb": 1.45, "Te": -0.29, "Se": -0.59}, "charges_of_unlike_sites_e": {"Ni1": -0.17, "Ni2": 0.2, "Se1": -0.53, "Se2": -0.66}, "mean_basin_volumes_Å3": {"Ni": 12.2, "Nb": 13.6, "Te": 30.5, "Se": 28.9}}, "ground_state": {"method": "r²SCAN+rVV10", "program": "our DFT code", "energy_above_hull_meV_per_atom": 25, "magnetic_order": "none"}, "run_times": {"this_property": ["Our DFT code, r²SCAN+rVV10 single point with Bader charges (12 atoms, 336 k-points): 25 s on 16 vCPUs (AMD EPYC)."]}}